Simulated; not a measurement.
{"formula": "C18H14F4I2N4", "space_group": "C2/m", "property": "Bader charges", "method": {"name": "r²SCAN+rVV10, with Bader's analysis of the density", "program": "our DFT code", "known_error": "In our tests on over 100 crystals, our DFT code's and VASP's mean charges of an element differed by 0.01 e in the median, and by about 0.3 e at most, in perchlorates, where our DFT code's match a calculation with all the electrons."}, "notes": ["Sites are numbered by element in the order of the structure's list, and are given only where an element's atoms differ by 0.05 e or more.", "A Bader charge is not an oxidation state: in a salt it's usually smaller, and in an alloy it also counts how the atoms share the space.", "Our own script averages the atoms' charges, and gives any maximum of the density on a bond between two like atoms of a non-metal or metalloid to those atoms.", "The values leave out spin–orbit coupling.", "The remaining notes are on the crystal's structure and ground state.", "In a crystal of molecules, the gap in r²SCAN+rVV10 was typically 35 to 45% narrower than by G₀W₀ in our tests."], "structure": {"cell": {"a": 14.158, "b": 15.299, "c": 4.212, "beta": 101.19}, "sites": [["C", "4g", 0, 0.0927, 0], ["C", "4i", 0.2978, 0, 0.3255], ["C", "4i", 0.4553, 0, 0.0709], ["C", "8j", 0.0665, 0.0453, 0.8672], ["C", "8j", 0.1602, 0.422, 0.7435], ["C", "8j", 0.2015, 0.3368, 0.6674], ["H", "4i", 0.2341, 0, 0.4318], ["H", "8j", 0.1682, 0.3177, 0.4205], ["H", "8j", 0.186, 0.2852, 0.8279], ["H", "8j", 0.2789, 0.3418, 0.6788], ["N", "8j", 0.0808, 0.4221, 0.8725], ["I", "4g", 0, 0.229, 0], ["F", "8j", 0.1321, 0.0867, 0.7319]], "relaxed_in": "r²SCAN+rVV10", "starting_structure": "a measured one from the Crystallography Open Database"}, "values": {"mean_charges_e": {"C": 0.36, "H": 0.05, "N": -1.27, "I": 0.32, "F": -0.69}, "charges_of_unlike_sites_e": {"C1": -0.15, "C2": -0.04, "C3": 1.16, "C4": 0.59, "C5": 0.57, "C6": -0.03}, "mean_basin_volumes_Å3": {"C": 9.0, "H": 6.2, "N": 15.3, "I": 39.1, "F": 15.0}}, "ground_state": {"method": "r²SCAN+rVV10", "program": "our DFT code", "energy_above_hull_meV_per_atom": 336, "magnetic_order": "none"}, "notes_on_the_results": {"notes": ["The remaining notes are on the crystal's structure and ground state.", "Its volume ends 9% smaller and its cell's c ends 8% shorter than in the measured structure from which it began. The calculation leaves out thermal and zero-point expansion."]}, "run_times": {"this_property": ["Our DFT code, r²SCAN+rVV10 single point with Bader charges (42 atoms, 112 k-points): 41 s on 16 vCPUs (Intel Xeon)."]}}